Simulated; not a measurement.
{"formula": "GdIBr", "space_group": "Pm", "property": "magnetic ordering temperature, exchange couplings and magnons", "method": {"name": "r²SCAN+rVV10 fit to collinear orders' energies, with a classical Monte Carlo", "program": "The DFT code and UppASD 6.0.2", "known_error": "Our tests had too few crystals with such spins to give its error."}, "notes": ["The couplings are from the energies of collinear orders, with the relaxed crystal held. 17 runs were made, in cells of up to 24 atoms. The k-meshes have 24 to 40 points.", "The Curie–Weiss temperature is much rougher than an ordering temperature, and can have the wrong sign where couplings compete.", "A coupling's neighbours are the number of such pairs that an atom of its first site has, on average.", "The model lacks the coupling between spins two steps apart along a row of neighbours that repeats every 3.99 Å. Where other fits of ours had such a coupling, it made 23 of 149 otherwise stable orders unstable, so a spiral isn't ruled out for the crystal.", "With the same couplings, quantum spins S would have mean-field and Curie–Weiss temperatures (S + 1)/S times as large as these classical ones.", "The model leaves out the spins' dipolar energy, which matters where they order at a few kelvin.", "An element's sites are numbered as they come in the structure.", "The values leave out spin–orbit coupling.", "The remaining notes are on the crystal's structure and ground state.", "r²SCAN+rVV10 can choose the wrong magnetic order, or give one to a crystal that really has none."], "caution": "Some of these results are doubtful; see the notes after them.", "structure": {"cell": {"a": 7.055, "b": 3.988, "c": 7.286, "beta": 91.83}, "sites": [["Gd", "1a", 0, 0, 0], ["Gd", "1b", 0.4154, 0.5, 0.0054], ["I", "1a", 0.3076, 0, 0.3145], ["I", "1b", 0.7943, 0.5, 0.2549], ["Br", "1a", 0.6234, 0, 0.7892], ["Br", "1b", 0.1019, 0.5, 0.7237]], "relaxed_in": "r²SCAN+rVV10", "starting_structure": "a calculated one from the Alexandria database"}, "values": {"neel_temperature_K": null, "mean_field_temperature_K": 781, "curie_weiss_temperature_K": 772, "model_keeps_the_order": true, "magnon_bandwidth_meV": 90, "mean_spins_with_what_they_induce_μB": {"Gd1": 8.2, "Gd2": 7.9}, "chief_couplings": [{"pair": "Gd1–Gd2", "distance_Å": 3.54, "neighbours": 2, "J_meV": 90.0}, {"pair": "Gd2–Gd2", "distance_Å": 3.99, "neighbours": 2, "J_meV": 20.7}]}, "ground_state": {"method": "r²SCAN+rVV10", "program": "dft", "energy_above_hull_meV_per_atom": 53, "magnetic_order": "antiferromagnetic"}, "notes_on_the_results": {"notes": ["They are fitted to E = −Σ J e·e over pairs of unit vectors, so a positive J favours parallel spins. There are 7 couplings, out to 7.3 Å, which take in those of longer bonds. Of the couplings, 5 are too small to tell from none, and taken as none. The fit has no separate term for 3 bonds within that reach, the shortest at 6.66 Å, so their couplings are either missing or taken in by others. The fit misses the energies by 5.2 meV per spin, where those energies span 190 meV per spin. So large a misfit could hide weak couplings that matter, so the results are rough.", "All of one atom's couplings add up to: Gd1 +180, Gd2 +221 meV.", "In the model this order is stable against every small turn, so no spiral, canting or other order lies lower.", "In a classical Monte Carlo (UppASD) it orders at 20 K, against 781 K in mean field. Its couplings of over a twentieth of the strongest join the spins only into chains. The Monte Carlo's figure then rests on what little holds the order together, and on the shape of the sample that was simulated, so it isn't given as a value. Whether and where the real crystal orders would also depend on quantum fluctuations and on the anisotropy, which is left out.", "The magnons are from linear spin-wave theory without anisotropy, and a softer mode lies below the long waves, so no speed is given for them.", "The remaining notes are on the crystal's structure and ground state.", "The crystal's relaxation began in space group P3m1 with 3 atoms in the primitive cell, and didn't keep that symmetry.", "At its size, the gap in r²SCAN+rVV10 is typically 20 to 40% too narrow, by our tests, and can be under half the real one."]}, "run_times": {"this_property": ["r²SCAN+rVV10 single point, 17 runs (spin-polarised): from 7 s (12 atoms, 40 k-points) to 45 s (24 atoms, 24 k-points) on 16 vCPUs, summing to 5.4 min.", "UppASD, classical Heisenberg Monte Carlo temperature scan with the model's ground state and spin waves (4 spins and 6 couplings per cell, supercells of some thousands of spins): 30 s on 16 vCPUs (AMD EPYC).", "Together these used 95 vCPU-minutes."]}}